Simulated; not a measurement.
{"series": "Guests making the same hops into vacancies of amorphous Ir₄₅Ta₅₅, in which only the guest changes", "guest": "Ta", "host": "amorphous Ir₄₅Ta₅₅", "what": "One Ta atom on a site of Ir or Ta, hopping into a vacancy of that site's element beside it. A real glass needn't diffuse by vacancies, which can close up, above all when it's warm.", "method": "Plane-wave PAW DFT in our DFT code, in neutral cells at the host's own lattice, with a Gaussian smearing of 0.1 eV and no vibrational terms. r²SCAN relaxed the atoms to about 0.025 eV/Å, and ran climbing-image elastic bands to 0.06, at the one k-point (¼, ¼, ¼) and without the program's default test that a top has only one unstable direction. Its energies are single points with a search for lower electronic states, on a shifted 2×2×2 mesh, with a smooth cutoff centred on 570 eV, and are extrapolated to no smearing. PBEsol and RPBE have the same structures, scaled to the host's volume in that functional, with no relaxation or search of their own, so a very low barrier can come out negative. They start from r²SCAN's state, or for a foreign guest from V to Ni afresh, with a moment on it.", "search": "The learned potential PET-MAD-S 1.6 tried 24 random vacancies, each with up to three of its nearest like atoms. 20 stayed open at both ends of a hop with a barrier, and each took its easiest such hop. r²SCAN ran 12 of them for the host's own atom, and these are among those that it confirmed. So they aren't a fair sample of all its sites, and probably favour that atom over a guest. A guest starts from that atom's band. The potential also relaxed three bowed paths for it, and r²SCAN ran the lowest that went another way, if that was about as low. Other neighbours' hops, and the vacancy's way back round the guest, weren't tried.", "definitions": "The substitution energy is that of exchanging a host atom for the guest, with both elements as reservoirs. It and the binding count from any lower state to which the host relaxed once its atom was put back (host_settled_by_eV). A vacancy's formation energy is against its own element too. The binding is positive where the guest makes the vacancy cheaper to form. The barrier is the path's top over its start. The activation over the host's own atom is the guest's barrier, less that atom's on the same hop and less the binding. An element's reference is its crystal, relaxed in each functional: body-centred cubic Ta; face-centred cubic Ir. A rate is (kT/h) exp(−barrier/kT), with that prefactor assumed, for a guest that is already at the start. It ignores the hop back, and so is no rate of diffusion. Neighbours lie within 0.45 Å of the sum of the two covalent radii. Charges and volumes are Bader's, and are null where the program warned of unstable basins at or beside the guest, and for Be, whose charges proved erratic. Moments are Hirshfeld's, and in a host that is otherwise no magnet a small one on the cell alone may be an artefact. atoms_near lists those within 3.6 Å of the guest, by their x, y and z from it in Å. band is at the one k-point, and gives each image's distance of the guest from its start in Å, and its energy in eV. Of the other bands, an unfinished one was usually stopped as too high, so its top is no saddle, and one to no well ends under 0.05 eV below its top. band's_warnings are the program's own codes. estimated_change_at_a_relaxed_volume_eV comes from the pressures and the bulk modulus, and isn't included in any value.", "lab_check": "This missed its check. In 14 cases in glasses of metals alone, changes between guests in the main method's mean activation over the host's own atom were set against those in measured activation energies of diffusion (Hahn et al., 1987; Dörner and Mehrer, 1991; Sharma et al., 1994; Faupel et al., 2003). They were off by a mean of 0.28 eV, or 99% of their measured size, and 3 of the 6 over 0.3 eV had the right sign. No barrier, binding, substitution energy or vacancy's energy was checked by itself.", "known_errors": "Sites differ, and one guest's barriers in one host scatter by a median 60% of their mean. A missed path leaves a barrier too high. Twice as many bowed paths from another seed moved 48 barriers by a mean of 0.000 eV (0.0% of their mean size). Going from the one k-point to the mesh moved 1309 barriers of voids and vacancies by a mean of 0.05 eV (5% of their mean size), and a 3×3×3 mesh then moved 16 voids' barriers by a mean of 0.02 eV (1% of their mean size). VASP's r²SCAN, on the same structures, differed from 23 barriers by a mean of 0.005 eV (0.5% of their mean size). The test of a top's order left 13 voids' barriers unchanged, 12 of them in metallic glasses. Three more, in trial cells of nitrides, gave no comparison, as the repeat found a lower start. No larger cell was tried.", "the_host": {"cells": "3 periodic cells with no surface, chosen from four or five for a low energy and no strong Bragg peak, though so small a cell can be partly ordered or demixed. Learned potentials quenched them from the melt (NEP89, under 1 GPa, at about 40 and 100 K/ps; PET-MAD-S 1.6 at about 70 K/ps). The learned PET-MAD-S 1.6 annealed each briefly and kept whichever of 630 or more local disturbances, swaps of unlike atoms among them, lowered it, and r²SCAN relaxed it to about zero stress. Such a glass can still settle further, and a deposited film can be more porous, less pure or crystalline.", "atoms_in_a_cell": {"Ir": 45, "Ta": 55}, "in_r²SCAN_without_spin": {"density_g_cm3": 18.39, "one_cell's_rough_bulk_modulus_GPa": 260, "states_at_the_Fermi_level_per_eV_and_atom": 0.63, "mean_Bader_charges_e": {"Ir": -1.43, "Ta": 1.17}}}, "over_the_hops": {"on_Ir_sites": {"substitution_energy_eV": {"count": 2, "mean": {"r²SCAN": 1.01, "PBEsol": 0.87, "RPBE": 0.9}, "r²SCAN's_range": [0.86, 1.16], "r²SCAN's_standard_error": 0.15, "methods'_agreement_beyond_0.05_eV": {"on_each_member's_sign": {"agree": 2, "disagree": 0}, "on_each_pair's_order": {"agree": 1, "disagree": 0}}}, "binding_to_the_vacancy_eV": {"count": 1, "mean": {"r²SCAN": -0.21, "PBEsol": -0.19, "RPBE": -0.23}, "methods'_agreement_beyond_0.05_eV": {"on_each_member's_sign": {"agree": 1, "disagree": 0}}}, "barrier_eV": {"count": 1, "mean": {"r²SCAN": 0.18, "PBEsol": 0.22, "RPBE": 0.21}, "methods'_agreement_beyond_0.05_eV": {"on_each_member's_sign": {"agree": 1, "disagree": 0}}}, "activation_over_the_host's_own_atom_eV": {"count": 1, "mean": {"r²SCAN": -0.42, "PBEsol": -0.43, "RPBE": -0.33}, "methods'_agreement_beyond_0.05_eV": {"on_each_member's_sign": {"agree": 1, "disagree": 0}}}}, "on_Ta_sites": {"barrier_eV": {"count": 2, "mean": {"r²SCAN": 0.55, "PBEsol": 0.45, "RPBE": 0.51}, "r²SCAN's_range": [0.3, 0.8], "r²SCAN's_standard_error": 0.25, "methods'_agreement_beyond_0.05_eV": {"on_each_member's_sign": {"agree": 2, "disagree": 0}, "on_each_pair's_order": {"agree": 1, "disagree": 0}}}}}, "hops": [{"hop": 1, "cell": 1, "between_sites_of": "Ta", "barrier_eV": {"r²SCAN": 0.3, "PBEsol": 0.21, "RPBE": 0.27}, "end_over_start_eV": {"r²SCAN": -0.37, "PBEsol": -0.42, "RPBE": -0.31}, "vacancy's_formation_energy_with_no_guest_eV": {"r²SCAN": 1.76, "PBEsol": 1.9, "RPBE": 1.63}, "log10_of_the_hop's_rate_per_s": {"100 °C": {"r²SCAN": 8.9, "PBEsol": 10.0, "RPBE": 9.3, "spread": 1.1}, "400 °C": {"r²SCAN": 10.9, "PBEsol": 11.6, "RPBE": 11.2, "spread": 0.7}}, "in_r²SCAN": {"at_the_start": {"neighbours": {"Ir": {"count": 6, "shortest_Å": 2.58, "mean_Å": 2.79}, "Ta": {"count": 6, "shortest_Å": 2.89, "mean_Å": 3.23}}, "charge_e": 1.27, "volume_Å³": 15.3, "moment_μB": 0.0, "atoms_near": "Ir 1.19 1.68 -1.55; Ir -0.51 1.72 1.98; Ir -0.38 -0.92 2.58; Ir 1.22 -2.44 -0.70; Ta -1.64 -2.27 0.72; Ir -1.38 2.47 -0.64; Ta 2.81 -0.11 -0.77; Ta -2.85 0.39 0.67; Ir 2.04 1.98 0.92; Ta 2.36 -0.08 2.38"}, "at_the_top": {"neighbours": {"Ir": {"count": 8, "shortest_Å": 2.54, "mean_Å": 3.07}, "Ta": {"count": 4, "shortest_Å": 2.83, "mean_Å": 3.02}}, "charge_e": 1.25, "volume_Å³": 15.8, "moment_μB": 0.0, "atoms_near": "Ir 1.47 1.94 -0.72; Ir 1.69 -2.05 0.07; Ta -1.19 -2.09 1.48; Ir -1.05 2.66 0.06; Ta -2.52 0.54 1.48; Ta -0.71 -2.66 -1.32; Ir -2.77 -1.18 -0.61; Ir -0.14 1.73 2.57; Ta 3.22 0.19 -0.04; Ir -0.29 2.14 -2.62; Ir 0.11 -0.84 3.32; Ir -2.83 1.35 -1.54"}, "moving_most_across_the_top": "the guest", "at_the_end": {"neighbours": {"Ir": {"count": 8, "shortest_Å": 2.55, "mean_Å": 2.92}, "Ta": {"count": 5, "shortest_Å": 2.94, "mean_Å": 3.21}}, "charge_e": 1.41, "volume_Å³": 14.7, "moment_μB": 0.0}, "jump_Å": 1.65, "neighbours_left_behind": 5, "other_atoms_that_moved_over_1_Å": [], "band": [[0.0, 0.0], [0.2, 0.03], [0.5, 0.13], [0.9, 0.3], [1.2, 0.01], [1.6, -0.31], [1.6, -0.37]], "moved_with_spin": false, "rise_in_the_cell's_pressure_from_start_to_top_GPa": -0.42, "estimated_change_at_a_relaxed_volume_eV": {"barrier": -0.03}}}, {"hop": 2, "cell": 1, "between_sites_of": "Ta", "barrier_eV": {"r²SCAN": 0.8, "PBEsol": 0.68, "RPBE": 0.75}, "end_over_start_eV": {"r²SCAN": 0.04, "PBEsol": -0.03, "RPBE": 0.08}, "vacancy's_formation_energy_with_no_guest_eV": {"r²SCAN": 2.48, "PBEsol": 2.58, "RPBE": 2.29}, "log10_of_the_hop's_rate_per_s": {"100 °C": {"r²SCAN": 2.1, "PBEsol": 3.7, "RPBE": 2.8, "spread": 1.6}, "400 °C": {"r²SCAN": 7.2, "PBEsol": 8.1, "RPBE": 7.6, "spread": 0.9}}, "in_r²SCAN": {"at_the_start": {"neighbours": {"Ir": {"count": 4, "shortest_Å": 2.67, "mean_Å": 2.76}, "Ta": {"count": 8, "shortest_Å": 2.78, "mean_Å": 3.07}}, "charge_e": 0.9, "volume_Å³": 16.2, "moment_μB": 0.0, "atoms_near": "Ir 2.12 -0.73 -1.46; Ir -0.53 -0.99 2.44; Ta -1.90 1.64 -1.18; Ir -1.24 1.76 1.83; Ta 1.99 -1.64 1.24; Ir -0.41 -0.52 -2.78; Ta 0.62 2.86 0.48; Ta 2.75 1.14 0.35; Ta -2.89 -0.08 1.06; Ta 1.03 1.89 -2.23; Ta 1.33 0.91 2.81; Ta -2.89 -1.23 -1.75"}, "at_the_top": {"neighbours": {"Ir": {"count": 5, "shortest_Å": 2.62, "mean_Å": 2.88}, "Ta": {"count": 8, "shortest_Å": 2.92, "mean_Å": 3.37}}, "charge_e": 1.16, "volume_Å³": 16.5, "moment_μB": 0.0, "atoms_near": "Ir -0.19 -0.04 2.62; Ir 2.38 0.22 -1.15; Ir -0.13 0.47 -2.67; Ta 2.41 -0.67 1.52; Ir 1.37 -2.61 -0.06; Ta -2.57 0.85 1.24; Ta -2.62 -0.30 -1.57; Ta -1.47 2.52 -0.95; Ir -0.88 2.66 2.01"}, "moving_most_across_the_top": "the guest", "at_the_end": {"neighbours": {"Ir": {"count": 7, "shortest_Å": 2.64, "mean_Å": 3.0}, "Ta": {"count": 8, "shortest_Å": 2.96, "mean_Å": 3.26}}, "charge_e": 1.24, "volume_Å³": 15.7, "moment_μB": 0.0}, "jump_Å": 2.13, "neighbours_left_behind": 5, "other_atoms_that_moved_over_1_Å": [], "band": [[0.0, 0.0], [0.4, 0.31], [1.0, 0.72], [1.5, 0.51], [1.9, 0.23], [2.1, 0.04], [2.1, 0.0]], "moved_with_spin": false, "rise_in_the_cell's_pressure_from_start_to_top_GPa": -0.47, "estimated_change_at_a_relaxed_volume_eV": {"barrier": -0.03}}}, {"hop": 3, "cell": 2, "between_sites_of": "Ir", "no_barrier": "Beside this guest, a host atom (Ta) moved into the vacancy, so the guest doesn't make this hop.", "no_binding": "The vacancy didn't stay open beside this guest.", "substitution_energy_eV": {"r²SCAN": 1.16, "PBEsol": 0.98, "RPBE": 1.03}, "barrier_of_the_host's_own_atom_eV": {"r²SCAN": 1.31, "PBEsol": 1.44, "RPBE": 1.19}, "vacancy's_formation_energy_with_no_guest_eV": {"r²SCAN": 3.1, "PBEsol": 3.02, "RPBE": 2.92}, "in_r²SCAN": {"with_no_vacancy": {"distance_from_the_site_Å": 0.2, "neighbours": {"Ir": {"count": 6, "shortest_Å": 2.6, "mean_Å": 2.79}, "Ta": {"count": 7, "shortest_Å": 2.77, "mean_Å": 2.95}}, "charge_e": 0.85, "volume_Å³": 13.9, "moment_μB": 0.0}, "at_the_start": {"neighbours": {"Ir": {"count": 5, "shortest_Å": 2.62, "mean_Å": 2.83}, "Ta": {"count": 8, "shortest_Å": 2.71, "mean_Å": 2.98}}, "charge_e": 0.58, "volume_Å³": 15.0, "moment_μB": 0.0, "atoms_near": "Ir 1.14 2.31 0.50; Ta 2.52 -0.77 0.63; Ir -1.96 -1.92 0.28; Ta -1.02 -0.81 -2.43; Ir -0.05 -1.91 2.03; Ta 0.76 0.50 2.68; Ta -2.79 0.51 -0.26; Ta 0.53 -2.83 -0.45; Ta 0.93 1.66 -2.22; Ir -1.31 1.92 1.82; Ir -1.22 2.60 -0.90; Ta 2.13 -1.06 -2.14"}}}, {"hop": 4, "cell": 3, "between_sites_of": "Ir", "doubts": ["Some of these results are doubtful; see the notes after them."], "barrier_eV": {"r²SCAN": 0.18, "PBEsol": 0.22, "RPBE": 0.21}, "end_over_start_eV": {"r²SCAN": 0.18, "PBEsol": 0.22, "RPBE": 0.21}, "substitution_energy_eV": {"r²SCAN": 0.86, "PBEsol": 0.76, "RPBE": 0.76}, "binding_to_the_vacancy_eV": {"r²SCAN": -0.21, "PBEsol": -0.19, "RPBE": -0.23}, "activation_over_the_host's_own_atom_eV": {"r²SCAN": -0.42, "PBEsol": -0.43, "RPBE": -0.33}, "barrier_of_the_host's_own_atom_eV": {"r²SCAN": 0.81, "PBEsol": 0.84, "RPBE": 0.77}, "vacancy's_formation_energy_with_no_guest_eV": {"r²SCAN": 2.31, "PBEsol": 2.32, "RPBE": 2.15}, "log10_of_the_hop's_rate_per_s": {"100 °C": {"r²SCAN": 10.5, "PBEsol": 10.0, "RPBE": 10.0, "spread": 0.5}, "400 °C": {"r²SCAN": 11.8, "PBEsol": 11.5, "RPBE": 11.5, "spread": 0.3}}, "in_r²SCAN": {"with_no_vacancy": {"distance_from_the_site_Å": 0.4, "neighbours": {"Ir": {"count": 4, "shortest_Å": 2.56, "mean_Å": 2.74}, "Ta": {"count": 9, "shortest_Å": 2.76, "mean_Å": 3.1}}, "charge_e": 0.86, "volume_Å³": 15.0, "moment_μB": 0.0}, "at_the_start": {"neighbours": {"Ir": {"count": 3, "shortest_Å": 2.61, "mean_Å": 2.76}, "Ta": {"count": 9, "shortest_Å": 2.7, "mean_Å": 3.09}}, "charge_e": 0.73, "volume_Å³": 16.4, "moment_μB": 0.0, "atoms_near": "Ir -1.31 -1.16 -1.93; Ir -0.45 -0.47 2.55; Ta 1.56 1.41 1.69; Ta 0.24 1.16 -2.54; Ta -0.85 -2.71 0.55; Ta -2.29 1.51 -1.17; Ta -1.28 2.05 1.78; Ta 2.98 -0.54 -0.14; Ir 2.05 2.12 -0.82; Ta 1.73 -2.12 1.90; Ta -0.18 3.40 -0.41"}, "at_the_top": {"neighbours": {"Ir": {"count": 4, "shortest_Å": 2.53, "mean_Å": 3.01}, "Ta": {"count": 8, "shortest_Å": 2.69, "mean_Å": 3.03}}, "charge_e": 0.71, "volume_Å³": 16.9, "moment_μB": 0.0, "atoms_near": "Ir -2.17 0.07 -1.31; Ta 2.56 0.50 0.68; Ta -1.68 -1.61 1.47; Ir 1.90 1.08 -1.90; Ta -0.53 2.24 -1.83; Ta 1.05 -1.12 2.62; Ta 1.65 -1.73 -2.04; Ta -1.12 -2.41 -1.68; Ir 1.18 2.99 -0.03; Ta 0.74 -3.16 0.28; Ta 0.75 2.13 2.36; Ir -1.25 0.61 3.11"}, "moving_most_across_the_top": "the guest", "at_the_end": {"neighbours": {"Ir": {"count": 4, "shortest_Å": 2.53, "mean_Å": 3.01}, "Ta": {"count": 8, "shortest_Å": 2.69, "mean_Å": 3.03}}, "charge_e": 0.71, "volume_Å³": 16.9, "moment_μB": 0.0}, "jump_Å": 1.51, "neighbours_left_behind": 4, "other_atoms_that_moved_over_1_Å": [], "band": [[0.0, 0.0], [0.2, 0.06], [0.4, 0.11], [0.8, 0.16], [1.1, 0.17], [1.4, 0.17], [1.5, 0.18]], "band's_warnings": ["barrier_unreliable"], "moved_with_spin": false, "rise_in_the_cell's_pressure_from_start_to_top_GPa": 0.05, "estimated_change_at_a_relaxed_volume_eV": {"barrier": 0.0}}, "notes_on_the_results": {"doubts": ["The end lies under 0.05 eV below the top, on the band or in the single points, so the guest may fall straight back."]}}], "run_times": ["r²SCAN relaxations and elastic bands in our DFT code, for a hop into a vacancy, 3 runs (99 atoms): 33 to 50 s each on one H200.", "searches for lower electronic states, and single points in r²SCAN, PBEsol and RPBE, in our DFT code, 6 runs (99 to 100 atoms): 58 to 162 s each on one H200.", "r²SCAN relaxations and elastic bands in our DFT code, for a hop into a vacancy, 3 runs (99 atoms): 38 to 87 s each on one H100.", "a search for paths on the learned potential PET-MAD-S 1.6, 2 runs (99 atoms): 461 to 679 s each on 4 vCPUs (AMD EPYC).", "searches for lower electronic states, and single points in r²SCAN, PBEsol and RPBE, in our DFT code, 5 runs (99 to 100 atoms): 58 to 172 s each on one H100.", "r²SCAN relaxations in our DFT code, of a guest on the host's site, 2 runs (100 atoms): 1,131 to 1,367 s each on 8 vCPUs (Intel Xeon).", "r²SCAN relaxation of an element's crystal in our DFT code, 2 runs (1 atoms): 9 to 21 s each on 8 vCPUs (AMD EPYC).", "PBEsol relaxation of an element's crystal in our DFT code, 2 runs (1 atoms): 7 to 16 s each on 8 vCPUs (AMD EPYC).", "RPBE relaxation of an element's crystal in our DFT code, 2 runs (1 atoms): 7 to 20 s each on 8 vCPUs (AMD EPYC)."]}